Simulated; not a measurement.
{"formula": "GdHCl2", "space_group": "P6_3/mmc", "property": "Mössbauer parameters", "of": {"nucleus": "155Gd"}, "method": {"name": "r²SCAN+rVV10", "program": "dft", "known_error": "In our tests its isomer shifts missed 17 measured ones by 0.02 mm/s on average, of a range of 0.7."}, "notes": ["The parameters are for atoms at rest. Velocities are for the γ ray of 86.5 keV. The coupling is eQVzz, for the ground level's tabulated quadrupole moment Q of +1270 mb (Stone, IAEA, INDC(NDS)-0833, 2021).", "The isomer shift is against a source in SmPd₃, from the density at the nucleus by a straight line that is fitted to the measured shifts of 17 sites. Thirteen of those sites are in closely related silicides, and none is in an oxide. In our tests on three metals, Vzz was 0.4 to 1.6 times the measured one.", "Spin–orbit coupling is left out, which can move the gradients at and beside Gd. In our tests it moved some heavy elements' by next to nothing, and Bi's in Bi₂Se₃ by over half.", "The gradients are those of the magnetic state, whose order, uneven filling of the orbitals or slight distortion can give a site a gradient or an asymmetry that the structure's symmetry forbids.", "The remaining notes are on the crystal's structure and ground state.", "The gap of a halide in r²SCAN+rVV10 is typically 25 to 35% too narrow, by our tests.", "r²SCAN+rVV10 can choose the wrong magnetic order, or give one to a crystal that really has none."], "values": {"sites": {"Gd": {"isomer_shift_mm_per_s": 0.6, "quadrupole_coupling_mm_per_s": 5.63, "Vzz_1e21_V_per_m2": 12.8, "asymmetry": 0.0, "Vzz_axis": "along c"}}}, "structure": {"cell": {"a": 3.782, "c": 12.927}, "sites": [["Gd", "2b", 0, 0, 0.25], ["H", "2c", "1/3", "2/3", 0.25], ["Cl", "4f", "1/3", "2/3", 0.6139]], "relaxed_in": "r²SCAN+rVV10", "starting_structure": "a calculated one from the Open Quantum Materials Database"}, "ground_state": {"method": "r²SCAN+rVV10", "program": "dft", "energy_above_hull_meV_per_atom": 0, "magnetic_order": "antiferromagnetic"}, "notes_on_the_results": {"notes": ["No hyperfine field is given, since in our tests at Eu and Gd its contact part was 3 to 8 times the whole measured field."]}, "run_times": {"this_property": ["r²SCAN+rVV10 single point with electric field gradients (16 atoms, 150 k-points, spin-polarised): 21 s on 16 vCPUs (Intel Xeon)."]}}